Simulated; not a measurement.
{"material": "amorphous As₃₉S₄₀Se₂₁", "family": "selector and phase-change alloys", "design": {"base": "Se", "second": "As", "second_percent": 39, "third": "S", "third_percent": 40, "fourth": null, "fourth_percent": 0}, "nominal_atomic_percent": {"As": 39.0, "S": 40.0, "Se": 21.0}, "method": "One cell of this glass, which learned potentials quenched from the melt and DFT then relaxed. One cell's values scatter about the glass's. The melts were cooled under a load, which was chosen to bring six trial glasses near their measured densities. So fast a quench leaves more disorder than a real glass has, and the composition may really crystallise or unmix. VASP then calculated the cells in r²SCAN+rVV10 at one k-point, without spin. A cell counts as relaxed if no force is over 0.15 eV/Å. A learned potential proposes how the ions follow a strain or a field, and directions in which it slides are pinned. That can leave one cell's modulus a fifth too high. The moduli are Voigt's averages, an upper bound. Neighbours are counted within 0.4 Å of the sum of their covalent radii but not across four-membered rings, and their means are over the atoms. The mean bond length averages each kind of bond's median. The formation energy is from the elements' crystals and molecules, whose runs had their own cutoff and k-meshes, with no correction. The electrons' responses are plain r²SCAN's. The spectrum is of independent electrons on a finer mesh, with the empty bands raised by HSE06's shift. Tauc's line is fitted where α is 100,000 to 400,000 per cm. The index is at 1550 nm, from that spectrum alone. The index leaves out the defects' absorption, below the Tauc gap or under 0.25 eV in r²SCAN. A nearly gapless cell's index can be a fifth from the others'.", "check_against_measurements": {"summary": "Against measurements on chalcogenide films and glasses, this method's mean error, and its root-mean-square error in a change, were: density 3% low and 4% (32 cases, and 1 with no value); Young's modulus 14% low and 20% (32 cases); index 7% high and 11% (18 cases); dielectric constant κ 4% high and 24% (8 cases, and 2 with no value); Tauc gap 22% low and 29% (27 cases). Over amorphous materials of all sorts, they were 1% high and 2% for 50 bond lengths, and 1% high and 13% for 53 coordination numbers. Between like materials the Tauc gap did no better than predicting no change. There were too few cases to judge dielectric constant κ. No formation energy or thermal conductivity was compared.", "properties": {"density": {"bar": "met", "least_change_taken_as_resolved": "10%"}, "Young's modulus": {"bar": "missed, with an error in a change of 20%, against a bar of 13% and 44% for predicting no change", "least_change_taken_as_resolved": "22%"}, "refractive index": {"bar": "missed, with an error in a change of 11%, against a bar of 3.5% and 22% for predicting no change", "least_change_taken_as_resolved": "13%"}, "mean bond length": {"bar": "missed, with an error in a change of 2.7% among films, against a bar of 2% and 22% for predicting no change", "least_change_taken_as_resolved": "4%"}, "mean coordination number": {"bar": "missed, with an error in a change of 13% (15% among films), against a bar of 10% and 69% for predicting no change", "least_change_taken_as_resolved": "17%"}}, "failed": {"Tauc gap, between like materials": "an error in a change of 29%, against a bar of 9% and 24% for predicting no change"}}, "atoms_in_the_cell": {"As": 38, "S": 39, "Se": 21}, "density_g_per_cm3": 3.522, "youngs_modulus_gpa": 15.129, "mean_coordination": 2.388, "mean_bond_length_angstrom": 2.333, "formation_energy_ev_per_atom": -0.052, "bulk_modulus_gpa": 11.789, "shear_modulus_gpa": 5.882, "failures": [], "structure_from_the_learned_potential": {"cubic_cell_side_angstrom": 13.904, "positions_angstrom": {"As": [[1.635, 9.586, 1.571], [7.605, 13.22, 11.889], [7.972, 2.027, 3.206], [8.077, 1.54, 6.756], [9.327, 8.076, 3.514], [5.966, 6.669, 12.845], [7.476, 13.193, 1.25], [4.918, 3.282, 9.854], [4.773, 9.312, 2.53], [11.921, 13.081, 9.822], [7.077, 9.312, 8.565], [12.657, 11.296, 12.844], [3.441, 12.855, 2.341], [9.192, 12.271, 8.025], [1.946, 12.716, 12.8], [13.43, 13.604, 3.902], [10.465, 4.257, 10.046], [13.86, 5.394, 13.597], [1.829, 5.782, 2.696], [12.205, 7.317, 11.187], [0.956, 0.641, 6.774], [0.94, 6.798, 7.282], [4.142, 3.691, 2.171], [0.799, 1.766, 0.241], [5.274, 3.19, 5.246], [2.143, 1.244, 10.277], [9.259, 1.045, 9.871], [4.236, 10.709, 8.3], [11.844, 4.169, 6.237], [8.72, 7.862, 1.053], [3.828, 6.512, 8.79], [6.145, 3.24, 13.331], [8.32, 4.98, 6.885], [2.844, 11.92, 5.525], [12.871, 6.51, 4.135], [6.846, 9.864, 12.459], [9.941, 4.776, 3.275], [10.503, 11.464, 2.548]], "S": [[0.87, 12.296, 6.652], [6.13, 11.215, 9.451], [12.314, 11.007, 10.62], [6.019, 1.161, 5.726], [8.969, 10.094, 7.522], [1.873, 3.503, 2.392], [7.214, 1.152, 8.798], [6.875, 4.844, 11.894], [3.009, 13.866, 4.334], [2.689, 8.761, 3.444], [0.735, 3.44, 12.629], [6.917, 3.926, 3.819], [11.504, 12.188, 7.854], [12.226, 6.806, 8.943], [3.574, 1.842, 8.645], [5.413, 9.255, 6.995], [12.683, 2.239, 1.172], [4.231, 4.321, 13.899], [1.434, 11.768, 2.24], [8.11, 7.232, 6.447], [10.499, 1.785, 8.248], [0.364, 6.556, 11.709], [7.399, 7.405, 4.531], [0.942, 10.662, 12.699], [13.652, 5.374, 8.601], [11.258, 6.327, 5.745], [0.131, 0.166, 12.57], [7.661, 7.855, 11.853], [4.037, 5.763, 3.112], [6.309, 1.117, 1.944], [11.801, 5.672, 2.3], [1.82, 6.455, 0.538], [8.863, 0.19, 13.56], [10.717, 3.092, 4.56], [12.939, 1.089, 5.681], [5.033, 11.465, 3.234], [2.802, 5.574, 6.975], [9.38, 2.787, 11.352], [4.344, 12.598, 7.049]], "Se": [[2.023, 8.103, 9.036], [7.537, 9.949, 0.906], [3.248, 4.94, 10.562], [8.845, 10.394, 3.925], [11.727, 9.167, 13.594], [8.74, 11.067, 11.578], [8.615, 13.231, 5.913], [2.727, 12.812, 10.501], [12.065, 9.697, 1.976], [0.027, 4.533, 5.048], [11.927, 0.407, 2.11], [6.82, 6.429, 1.236], [8.595, 5.642, 9.152], [9.248, 3.259, 1.512], [5.067, 1.749, 11.752], [5.818, 12.654, 13.5], [11.92, 11.806, 4.478], [5.922, 4.583, 7.089], [10.733, 5.622, 12.064], [0.009, 1.047, 8.975], [3.74, 9.664, 0.376]]}}, "structure_relaxed_by_dft": {"cubic_cell_side_angstrom": 13.948, "positions_angstrom": {"As": [[1.696, 9.556, 1.761], [7.657, 13.281, 11.853], [7.892, 2.055, 3.194], [8.193, 1.555, 6.795], [9.323, 8.037, 3.443], [5.954, 6.735, 12.83], [7.542, 13.335, 1.187], [4.83, 3.279, 9.865], [4.855, 9.255, 2.651], [12.008, 13.053, 9.855], [7.189, 9.394, 8.628], [12.728, 11.285, 12.868], [3.554, 12.725, 2.42], [9.333, 12.347, 8.073], [1.922, 12.803, 12.946], [13.44, 13.786, 3.903], [10.431, 4.349, 10.029], [13.886, 5.377, 13.616], [1.819, 5.775, 2.712], [12.253, 7.358, 11.178], [0.889, 0.652, 6.835], [0.922, 6.81, 7.261], [4.136, 3.671, 2.133], [0.758, 1.774, 0.259], [5.284, 3.212, 5.25], [2.159, 1.172, 10.373], [9.221, 1.111, 10.0], [4.322, 10.771, 8.333], [11.848, 4.114, 6.227], [8.721, 7.902, 0.955], [3.788, 6.467, 8.798], [6.171, 3.311, 13.278], [8.291, 5.097, 6.866], [2.931, 12.021, 5.591], [12.853, 6.489, 4.141], [6.872, 9.966, 12.531], [9.956, 4.772, 3.278], [10.565, 11.484, 2.546]], "S": [[0.893, 12.367, 6.628], [6.193, 11.25, 9.541], [12.585, 11.016, 10.59], [6.109, 1.219, 5.746], [9.141, 10.16, 7.65], [1.877, 3.494, 2.382], [7.255, 1.176, 8.812], [6.76, 4.91, 11.759], [3.155, 13.909, 4.331], [2.792, 8.694, 3.591], [0.745, 3.44, 12.669], [6.868, 3.984, 3.768], [11.645, 12.234, 7.831], [12.216, 6.842, 8.917], [3.533, 1.76, 8.703], [5.526, 9.314, 7.058], [12.691, 2.287, 1.193], [4.246, 4.352, 13.913], [1.526, 11.693, 2.551], [8.067, 7.334, 6.371], [10.568, 1.686, 8.396], [0.335, 6.513, 11.696], [7.36, 7.454, 4.457], [0.98, 10.713, 12.953], [13.592, 5.391, 8.562], [11.219, 6.257, 5.714], [0.094, 0.167, 12.639], [7.661, 7.92, 11.89], [4.042, 5.755, 3.078], [6.287, 1.162, 1.832], [11.837, 5.634, 2.278], [1.79, 6.447, 0.526], [8.895, 0.289, 13.498], [10.7, 3.065, 4.548], [12.879, 1.104, 5.769], [5.111, 11.395, 3.439], [2.766, 5.565, 6.951], [9.324, 2.931, 11.383], [4.425, 12.694, 7.134]], "Se": [[1.986, 8.069, 9.042], [7.506, 9.975, 0.949], [3.102, 4.873, 10.52], [8.991, 10.373, 3.992], [11.794, 9.159, 13.611], [8.805, 11.108, 11.644], [8.672, 13.249, 5.968], [2.716, 12.783, 10.642], [12.168, 9.76, 1.929], [13.941, 4.501, 5.012], [11.93, 0.449, 2.106], [6.861, 6.424, 1.163], [8.609, 5.803, 9.119], [9.249, 3.249, 1.518], [5.084, 1.76, 11.749], [5.872, 12.712, 13.508], [12.0, 11.895, 4.447], [5.898, 4.682, 7.044], [10.7, 5.702, 12.034], [13.921, 0.963, 9.094], [3.781, 9.705, 0.525]]}}, "run_times": ["melt and quench on a learned NEP in LAMMPS, and an anneal on PET-MAD-S 1.6, 6 runs (98 to 102 atoms): 779 to 1,226 s each on 4 vCPUs (AMD EPYC, Intel Xeon).", "r²SCAN+rVV10 relaxation in VASP, 6 runs (98 to 102 atoms): 413 to 1,302 s each on 16 vCPUs (AMD EPYC, Intel Xeon).", "r²SCAN response to a field in VASP, 4 runs (98 to 102 atoms): 949 to 1,928 s each on 16 vCPUs (AMD EPYC, Intel Xeon).", "r²SCAN+rVV10 force constants in VASP, 4 runs (98 to 102 atoms): 506 to 708 s each on 16 vCPUs (AMD EPYC, Intel Xeon).", "r²SCAN+rVV10 elastic constants in VASP, 6 runs (98 to 102 atoms): 616 to 1,120 s each on 16 vCPUs (AMD EPYC, Intel Xeon).", "HSE06 levels in VASP, 4 runs (98 to 102 atoms): 138 to 269 s each on 16 vCPUs (AMD EPYC).", "r²SCAN optical spectrum in VASP, 4 runs (98 to 102 atoms): 492 to 813 s each on 16 vCPUs (AMD EPYC)."]}